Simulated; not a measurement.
{"series": "β-hydride elimination, as the crystal changes (reaction: C₂H₅* → H* + C₂H₄(g); face: (110); cover of the other sites: none; site: two bonded surface atoms; other atom's group: nothing)", "what_changes": "the crystal", "about": "These values are gathered from the members' own records, and the series may have further members that aren't given here. A pair of members is compared in the methods that have both. The methods disagree on it if two put it in opposite orders, each by more than any stated margin, and it's otherwise too close to tell if one is within that margin. Signs are counted likewise. A percentage is null where the mean size is within the margin. Agreement between methods doesn't show that they're right.", "quantities": [{"quantity": "the barrier from the lowest earlier minimum on the surface to the saddle, in eV", "methods_and_checks": ["Plane-wave PAW DFT on slabs in the DFT code, with no zero-point terms. A learned potential proposed the structures, r²SCAN+rVV10 converged them, and any other method is a single point on those. Too few measurements were found to check this sort of step. Against 2 barriers to ethylene's leaving from ethyl groups on Si(001), with and without Ge, with zero-point terms added and the lowest of our mechanisms for each, r²SCAN+rVV10 was off by 0.06 eV on average (3% of their mean size), and too high in 1. On the same structures the error was 0.17 eV (9%) in HSE06-D3(BJ), 0.16 eV (8%) in rev-vdW-DF2, 0.59 eV (31%) in RPBE. Both references rest on desorption peaks with an assumed prefactor, and are uncertain by about 15%. RPBE has no dispersion term, so can put a state that dispersion binds, as it does a large adsorbed molecule, far too high. The methods' agreement is therefore also counted without it."], "members": [{"member": "AlAs, at two bonded surface atoms (Al–C₂H₅ and bare As)", "r²SCAN+rVV10": 1.35, "HSE06-D3(BJ)": 1.42, "rev-vdW-DF2": 1.4, "RPBE": 1.49}, {"member": "AlSb, at two bonded surface atoms (Al–C₂H₅ and bare Sb)", "r²SCAN+rVV10": 1.79, "HSE06-D3(BJ)": 1.85, "rev-vdW-DF2": 1.8, "RPBE": 1.89}, {"member": "GaAs, at two bonded surface atoms (Ga–C₂H₅ and bare As)", "r²SCAN+rVV10": 1.48, "HSE06-D3(BJ)": 1.52, "rev-vdW-DF2": 1.55, "RPBE": 1.63}, {"member": "GaP, at two bonded surface atoms (Ga–C₂H₅ and bare P)", "r²SCAN+rVV10": 1.12, "HSE06-D3(BJ)": 1.16, "rev-vdW-DF2": 1.16, "RPBE": 1.22}, {"member": "GaSb, at two bonded surface atoms (Ga–C₂H₅ and bare Sb)", "note": "Its own record lists a doubt. Its largest rise ends at a product far above its lowest. The program warned of one of its states in HSE06-D3(BJ).", "r²SCAN+rVV10": 1.82, "HSE06-D3(BJ)": 1.75, "rev-vdW-DF2": 1.89, "RPBE": 1.97}, {"member": "InAs, at two bonded surface atoms (In–C₂H₅ and bare As)", "note": "Its own record lists a doubt.", "r²SCAN+rVV10": 1.34, "HSE06-D3(BJ)": 1.43, "rev-vdW-DF2": 1.29, "RPBE": 1.39}, {"member": "InP, at two bonded surface atoms (In–C₂H₅ and bare P)", "note": "Its own record lists a doubt.", "r²SCAN+rVV10": 1.03, "HSE06-D3(BJ)": 1.09, "rev-vdW-DF2": 1.04, "RPBE": 1.11}, {"member": "InSb, at two bonded surface atoms (In–C₂H₅ and bare Sb)", "r²SCAN+rVV10": 1.59, "HSE06-D3(BJ)": 1.67, "rev-vdW-DF2": 1.52, "RPBE": 1.71}], "agreement": {"margin": 0.03, "all methods but RPBE": {"on_each_member's_sign": {"agree": 8, "disagree": 0}, "on_each_pair's_order": {"agree": 25, "disagree": 1, "too_close_to_tell": 2}}, "all methods": {"on_each_member's_sign": {"agree": 8, "disagree": 0}, "on_each_pair's_order": {"agree": 25, "disagree": 1, "too_close_to_tell": 2}}, "HSE06-D3(BJ) against r²SCAN+rVV10": {"on_each_member's_sign": {"agree": 8, "disagree": 0}, "on_each_pair's_order": {"agree": 26, "disagree": 0, "too_close_to_tell": 2}, "mean_difference": 0.0462, "mean_absolute_difference_as_percent_of_the_mean_size": 4.4, "mean_absolute_difference_in_changes_between_members_as_percent_of_their_mean_size": 14.4}, "rev-vdW-DF2 against r²SCAN+rVV10": {"on_each_member's_sign": {"agree": 8, "disagree": 0}, "on_each_pair's_order": {"agree": 25, "disagree": 0, "too_close_to_tell": 3}, "mean_difference": 0.0162, "mean_absolute_difference_as_percent_of_the_mean_size": 3.2, "mean_absolute_difference_in_changes_between_members_as_percent_of_their_mean_size": 17.7}, "RPBE against r²SCAN+rVV10": {"on_each_member's_sign": {"agree": 8, "disagree": 0}, "on_each_pair's_order": {"agree": 26, "disagree": 0, "too_close_to_tell": 2}, "mean_difference": 0.111, "mean_absolute_difference_as_percent_of_the_mean_size": 7.7, "mean_absolute_difference_in_changes_between_members_as_percent_of_their_mean_size": 12.2}}}, {"quantity": "the largest rise on the whole way from the reactants to the products, any desorption included, in eV", "methods_and_checks": ["Plane-wave PAW DFT on slabs in the DFT code, with no zero-point terms. A learned potential proposed the structures, r²SCAN+rVV10 converged them, and any other method is a single point on those. Too few measurements were found to check this sort of step. Against 2 barriers to ethylene's leaving from ethyl groups on Si(001), with and without Ge, with zero-point terms added and the lowest of our mechanisms for each, r²SCAN+rVV10 was off by 0.06 eV on average (3% of their mean size), and too high in 1. On the same structures the error was 0.17 eV (9%) in HSE06-D3(BJ), 0.16 eV (8%) in rev-vdW-DF2, 0.59 eV (31%) in RPBE. Both references rest on desorption peaks with an assumed prefactor, and are uncertain by about 15%. RPBE has no dispersion term, so can put a state that dispersion binds, as it does a large adsorbed molecule, far too high. The methods' agreement is therefore also counted without it."], "members": [{"member": "AlAs, at two bonded surface atoms (Al–C₂H₅ and bare As)", "r²SCAN+rVV10": 1.78, "HSE06-D3(BJ)": 1.87, "rev-vdW-DF2": 1.65, "RPBE": 1.49}, {"member": "AlSb, at two bonded surface atoms (Al–C₂H₅ and bare Sb)", "r²SCAN+rVV10": 2.09, "HSE06-D3(BJ)": 2.19, "rev-vdW-DF2": 1.93, "RPBE": 1.89}, {"member": "GaAs, at two bonded surface atoms (Ga–C₂H₅ and bare As)", "r²SCAN+rVV10": 1.53, "HSE06-D3(BJ)": 1.6, "rev-vdW-DF2": 1.55, "RPBE": 1.63}, {"member": "GaP, at two bonded surface atoms (Ga–C₂H₅ and bare P)", "r²SCAN+rVV10": 1.2, "HSE06-D3(BJ)": 1.26, "rev-vdW-DF2": 1.16, "RPBE": 1.22}, {"member": "GaSb, at two bonded surface atoms (Ga–C₂H₅ and bare Sb)", "note": "Its own record lists a doubt. Its largest rise ends at a product far above its lowest. The program warned of one of its states in HSE06-D3(BJ).", "r²SCAN+rVV10": 2.1, "HSE06-D3(BJ)": 2.07, "rev-vdW-DF2": 1.94, "RPBE": 1.97}, {"member": "InAs, at two bonded surface atoms (In–C₂H₅ and bare As)", "note": "Its own record lists a doubt.", "r²SCAN+rVV10": 1.34, "HSE06-D3(BJ)": 1.43, "rev-vdW-DF2": 1.29, "RPBE": 1.39}, {"member": "InP, at two bonded surface atoms (In–C₂H₅ and bare P)", "note": "Its own record lists a doubt.", "r²SCAN+rVV10": 1.03, "HSE06-D3(BJ)": 1.09, "rev-vdW-DF2": 1.04, "RPBE": 1.11}, {"member": "InSb, at two bonded surface atoms (In–C₂H₅ and bare Sb)", "r²SCAN+rVV10": 1.71, "HSE06-D3(BJ)": 1.82, "rev-vdW-DF2": 1.52, "RPBE": 1.71}], "agreement": {"margin": 0.03, "all methods but RPBE": {"on_each_member's_sign": {"agree": 8, "disagree": 0}, "on_each_pair's_order": {"agree": 26, "disagree": 0, "too_close_to_tell": 2}}, "all methods": {"on_each_member's_sign": {"agree": 8, "disagree": 0}, "on_each_pair's_order": {"agree": 24, "disagree": 3, "too_close_to_tell": 1}}, "HSE06-D3(BJ) against r²SCAN+rVV10": {"on_each_member's_sign": {"agree": 8, "disagree": 0}, "on_each_pair's_order": {"agree": 27, "disagree": 0, "too_close_to_tell": 1}, "mean_difference": 0.0688, "mean_absolute_difference_as_percent_of_the_mean_size": 4.8, "mean_absolute_difference_in_changes_between_members_as_percent_of_their_mean_size": 9.6}, "rev-vdW-DF2 against r²SCAN+rVV10": {"on_each_member's_sign": {"agree": 8, "disagree": 0}, "on_each_pair's_order": {"agree": 26, "disagree": 0, "too_close_to_tell": 2}, "mean_difference": -0.0875, "mean_absolute_difference_as_percent_of_the_mean_size": 5.9, "mean_absolute_difference_in_changes_between_members_as_percent_of_their_mean_size": 20.5}, "RPBE against r²SCAN+rVV10": {"on_each_member's_sign": {"agree": 8, "disagree": 0}, "on_each_pair's_order": {"agree": 25, "disagree": 2, "too_close_to_tell": 1}, "mean_difference": -0.0463, "mean_absolute_difference_as_percent_of_the_mean_size": 6.8, "mean_absolute_difference_in_changes_between_members_as_percent_of_their_mean_size": 34.9}}}, {"quantity": "the reaction energy, in eV", "methods_and_checks": ["Plane-wave PAW DFT on slabs in the DFT code, with no zero-point terms. A learned potential proposed the structures, r²SCAN+rVV10 converged them, and any other method is a single point on those. Too few measurements were found to check this sort of step. Against 2 barriers to ethylene's leaving from ethyl groups on Si(001), with and without Ge, with zero-point terms added and the lowest of our mechanisms for each, r²SCAN+rVV10 was off by 0.06 eV on average (3% of their mean size), and too high in 1. On the same structures the error was 0.17 eV (9%) in HSE06-D3(BJ), 0.16 eV (8%) in rev-vdW-DF2, 0.59 eV (31%) in RPBE. Both references rest on desorption peaks with an assumed prefactor, and are uncertain by about 15%. RPBE has no dispersion term, so can put a state that dispersion binds, as it does a large adsorbed molecule, far too high. The methods' agreement is therefore also counted without it."], "members": [{"member": "AlAs, at two bonded surface atoms (Al–C₂H₅ and bare As)", "r²SCAN+rVV10": 1.61, "HSE06-D3(BJ)": 1.72, "rev-vdW-DF2": 1.47, "RPBE": 1.12}, {"member": "AlSb, at two bonded surface atoms (Al–C₂H₅ and bare Sb)", "r²SCAN+rVV10": 1.61, "HSE06-D3(BJ)": 1.73, "rev-vdW-DF2": 1.46, "RPBE": 1.11}, {"member": "GaAs, at two bonded surface atoms (Ga–C₂H₅ and bare As)", "r²SCAN+rVV10": 1.53, "HSE06-D3(BJ)": 1.6, "rev-vdW-DF2": 1.36, "RPBE": 0.99}, {"member": "GaP, at two bonded surface atoms (Ga–C₂H₅ and bare P)", "r²SCAN+rVV10": 1.2, "HSE06-D3(BJ)": 1.26, "rev-vdW-DF2": 1.05, "RPBE": 0.66}, {"member": "GaSb, at two bonded surface atoms (Ga–C₂H₅ and bare Sb)", "note": "Its own record lists a doubt. Its largest rise ends at a product far above its lowest. The program warned of one of its states in HSE06-D3(BJ).", "r²SCAN+rVV10": 1.51, "HSE06-D3(BJ)": 1.63, "rev-vdW-DF2": 1.37, "RPBE": 0.99}, {"member": "InAs, at two bonded surface atoms (In–C₂H₅ and bare As)", "note": "Its own record lists a doubt.", "r²SCAN+rVV10": 1.06, "HSE06-D3(BJ)": 1.14, "rev-vdW-DF2": 0.88, "RPBE": 0.52}, {"member": "InP, at two bonded surface atoms (In–C₂H₅ and bare P)", "note": "Its own record lists a doubt.", "r²SCAN+rVV10": 0.74, "HSE06-D3(BJ)": 0.8, "rev-vdW-DF2": 0.58, "RPBE": 0.24}, {"member": "InSb, at two bonded surface atoms (In–C₂H₅ and bare Sb)", "r²SCAN+rVV10": 1.38, "HSE06-D3(BJ)": 1.46, "rev-vdW-DF2": 1.17, "RPBE": 0.79}], "agreement": {"margin": 0.03, "all methods but RPBE": {"on_each_member's_sign": {"agree": 8, "disagree": 0}, "on_each_pair's_order": {"agree": 26, "disagree": 0, "too_close_to_tell": 2}}, "all methods": {"on_each_member's_sign": {"agree": 8, "disagree": 0}, "on_each_pair's_order": {"agree": 26, "disagree": 0, "too_close_to_tell": 2}}, "HSE06-D3(BJ) against r²SCAN+rVV10": {"on_each_member's_sign": {"agree": 8, "disagree": 0}, "on_each_pair's_order": {"agree": 26, "disagree": 0, "too_close_to_tell": 2}, "mean_difference": 0.0875, "mean_absolute_difference_as_percent_of_the_mean_size": 6.6, "mean_absolute_difference_in_changes_between_members_as_percent_of_their_mean_size": 8.4}, "rev-vdW-DF2 against r²SCAN+rVV10": {"on_each_member's_sign": {"agree": 8, "disagree": 0}, "on_each_pair's_order": {"agree": 26, "disagree": 0, "too_close_to_tell": 2}, "mean_difference": -0.163, "mean_absolute_difference_as_percent_of_the_mean_size": 12.2, "mean_absolute_difference_in_changes_between_members_as_percent_of_their_mean_size": 7.6}, "RPBE against r²SCAN+rVV10": {"on_each_member's_sign": {"agree": 8, "disagree": 0}, "on_each_pair's_order": {"agree": 26, "disagree": 0, "too_close_to_tell": 2}, "mean_difference": -0.527, "mean_absolute_difference_as_percent_of_the_mean_size": 39.7, "mean_absolute_difference_in_changes_between_members_as_percent_of_their_mean_size": 10.4}}}]}